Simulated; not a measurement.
{"formula": "MnGa2Se4", "space_group": "I-4", "property": "quasiparticle band gap", "method": {"name": "G₀W₀ from r²SCAN, without phonons or spin–orbit coupling, but for the values that name the coupling", "program": "VASP 6.6.1", "known_error": "In our tests on 16 magnetic insulators of 3d metals, G₀W₀ from r²SCAN missed the measured gap, mostly an optical one, by 0.35 eV on average and by 1.1 at worst, and was usually too narrow."}, "notes": ["Whether the gap is direct is judged in the zone of the magnetic cell, which is twice as large as the crystal's primitive cell and folds its bands.", "Excitations within a partly filled d shell can absorb light far below this gap.", "VASP gives the quasiparticle levels, in the ground state's magnetic order, and our own scripts extrapolate them in k-points and basis and interpolate them between k-points.", "The remaining notes are on the crystal's structure and ground state.", "r²SCAN can choose the wrong magnetic order, or give one to a crystal that really has none."], "caution": "Some of these results are doubtful; see the notes after them.", "values": {"band_gap_eV": 3.05, "gap_type": "direct, or nearly so", "least_direct_gap_eV": 3.05, "numerical_error_eV": 0.16, "band_gap_with_spin_orbit_eV": 2.97, "band_gap_in_r²SCAN_eV": 2.08, "quasiparticle_weight_at_valence_top": 0.75, "quasiparticle_weight_at_conduction_bottom": 0.77}, "measured": ["Measured: band gap 2.67 eV (defective chalcopyrite, single crystal, 0 K, temperature-dependent optical absorption).", "Measured: band gap 2.5 eV (single crystal, 298 K, optical absorption edge).", "Measured: optical gap 2.5 eV (at 298 K, from a Tauc plot of absorption, on a single crystal)."], "structure": {"cell": {"a": 5.699, "c": 10.851}, "sites": [["Mn", "2a", 0, 0, 0], ["Ga", "2b", 0, 0, 0.5], ["Ga", "2c", 0, 0.5, 0.25], ["Se", "8g", 0.2345, 0.2468, 0.6335]], "relaxed_in": "r²SCAN", "starting_structure": "a measured one from the Crystallography Open Database"}, "ground_state": {"method": "r²SCAN", "program": "our DFT code", "energy_above_hull_meV_per_atom": 0, "band_gap_eV": 2.07, "magnetic_order": "antiferromagnetic"}, "notes_on_the_results": {"notes": ["Other k-points, in another valley or along a flat band, lie so near an edge in energy that whether the gap is direct is too close to tell.", "By their charge within the atoms' spheres, the states at the top are 46% Se p and 14% Mn d, and those at the bottom 20% Se s, 14% Ga s and 12% Se p. At the k-points that were calculated, the lowest empty level with 35% or more of its charge in d orbitals lies 0.40 eV above the bottom. It has 41% in them, with most on Mn. In r²SCAN that margin is 0.11 eV. The bands are mixed, so counting d levels from another share moves G₀W₀'s margin, to 0.74 eV from 50%. In these runs r²SCAN's own gap is 2.08 eV. The electrons' permittivity ε∞, in the RPA on r²SCAN's orbitals, is 6.5 on the finest mesh, and 6.8 on the one before. The quasiparticles' weights Z are 0.75 at the top and 0.77 at the bottom.", "Convergence: meshes of 4 and 8 k-points, with the screening and the empty bands cut off at 100 eV, put the two edge states 3.07 eV apart. Extrapolating the mesh changes that by +0.02 eV, and extrapolating the basis by −0.04 eV. These steps are numerical, and only their sum is G₀W₀'s gap. The basis's effect was found on a coarse mesh, in the chemical cell with parallel spins, with cutoffs of up to 330 eV, and carried to these states by a fit on their orbitals. The gap's numerical error is about ±0.16 eV, mostly from the basis.", "With spin–orbit coupling and the spins along c, the gap is 2.97 eV and the lowest empty d level lies 0.40 eV above the bottom. The shifts are those of like states in self-consistent r²SCAN+U, at the edges' k-points and others near them in energy. That run has a U of 4 eV, starts from the collinear filling of the d orbitals, and tries no other."]}, "run_times": {"this_property": ["Our DFT code, r²SCAN single point with band energies (14 atoms, 128 k-points, bands at 1 k-point, spin-polarised): 39 s on 16 vCPUs (AMD EPYC)."]}}